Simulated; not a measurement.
{"formula": "RbLa2Br6", "space_group": "C2/m", "property": "effective masses", "method": {"name": "r²SCAN+rVV10 without spin–orbit coupling or phonons, as the bare bands' conductivity masses, averaged over each edge's carriers at 300 K", "program": "The DFT code and BoltzTraP2 26.3.1", "known_error": "We have no test on magnets, whose masses depend strongly on the functional."}, "notes": ["A carrier's mass is the harmonic mean over directions.", "The distance to the next band is the least at one k-point, among the states within 0.1 eV of the edge.", "The masses are averaged over magnetic domains.", "The moments are held in their order, which a real crystal may have lost at 300 K. Another order, even of nearly the same energy, can halve or double a heavy mass.", "Values are capped at 50 mₑ. A heavier mass is only rough, and the interpolation's noise can make it far too light.", "The remaining notes are on the crystal's structure and ground state.", "r²SCAN+rVV10 can choose the wrong magnetic order, or give one to a crystal that really has none."], "caution": "The crystal's structure or ground state is in some doubt; see the notes after the results.", "values": {"electron_mass_mₑ": 0.54, "electron_masses_by_direction_mₑ": {"along a": 0.19, "along b": 2.6, "normal to the ab plane": "over 50"}, "electron_density_of_states_mass_mₑ": 2.0, "effective_density_of_conduction_states_at_300_K_per_cm3": 7.1e+19, "distance_to_the_next_conduction_band_of_its_spin_eV": 0.75, "hole_mass_mₑ": 1.5, "hole_masses_by_direction_mₑ": {"at 2° from a": 0.66, "along b": 2.2, "at 2° from the normal to the ab plane": 22}, "hole_density_of_states_mass_mₑ": 3.6, "effective_density_of_valence_states_at_300_K_per_cm3": 1.7e+20, "distance_to_the_next_valence_band_of_its_spin_eV": 2.42}, "structure": {"cell": {"a": 7.139, "b": 10.198, "c": 8.294, "beta": 100.42}, "sites": [["Rb", "2a", 0, 0, 0], ["La", "4h", 0, 0.2526, 0.5], ["Br", "4i", 0.2276, 0, 0.4009], ["Br", "8j", 0.1905, 0.317, 0.2128]], "relaxed_in": "r²SCAN+rVV10", "starting_structure": "a calculated one from the Alexandria database"}, "ground_state": {"method": "r²SCAN+rVV10", "program": "dft", "energy_above_hull_meV_per_atom": 43, "magnetic_order": "antiferromagnetic"}, "notes_on_the_results": {"notes": ["Electrons: 0.19 mₑ along a, 2.56 along b and 87 normal to the ab plane, with a harmonic mean of 0.54. Their density-of-states mass, with all bands and valleys, is 2.01 mₑ. At the edge's own wavevector, the next band of its spin lies 0.87 eV higher. Among the states within 0.1 eV of the edge, that vertical distance falls to about 0.75 eV.", "The magnetic cell is twice as large as the crystal's primitive cell. That folds the bands, so the next band can be the same one, brought from another wavevector.", "The remaining notes are on the crystal's structure and ground state.", "In its magnetic order, a distortion strains the crystal by up to 0.3% and shifts atoms by up to 0.03 Å, which is averaged out in the structure that is given.", "In r²SCAN+rVV10, a gap as narrow as this crystal's is often half the real one, or less."]}, "run_times": {"this_property": ["r²SCAN+rVV10 single point with band energies, 5 runs (18 atoms, 72 k-points, spin-polarised): from 69 s (bands at 58 k-points) to 3.4 min (bands at 320 k-points) on 16 vCPUs (Intel Xeon), summing to 12 min.", "BoltzTraP2, band interpolation and Boltzmann transport (18 atoms, 4 bands, 585 irreducible k-points): 5 s on 4 vCPUs (AMD EPYC).", "Together these used 3.2 vCPU-hours."]}}